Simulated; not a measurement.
{"material": "ZnS₀.₁₈₇₅Se₀.₈₁₂₅/Ge on GaAs(110)", "family": "junctions between semiconductors of different families", "design": {"substrate": "GaAs", "face": "110", "first": "ZnS0.1875Se0.8125", "second": "Ge"}, "junction": "ZnS₀.₁₈₇₅Se₀.₈₁₂₅/Ge on GaAs(110)", "substrate": "GaAs", "face": "110", "method": "VASP. Each layer is strained to the substrate's lattice and relaxed in r²SCAN+rVV10. Its band edges are HSE06's, plus the shift that spin–orbit coupling gives the valence edge in r²SCAN. A superlattice of the two, relaxed in r²SCAN, lines them up. An alloy's conduction edge is the centre of its lowest unfolded valley. Its valence edge comes from the centre of its cell's three top levels, split again by the standard three-band formula, with its parents' calculated splitting under this strain and the cell's own strength of spin–orbit coupling.", "check_against_measurements": {"summary": "Against 14 measured junctions between families, the barrier for holes missed by 0.38 eV on average and by up to 0.75. Ten have germanium or its tin alloy as one side, six of them from one laboratory, and all ten steps came out too large in size. Only two join a III–V to a II–VI, and both came out about 0.2 eV too small. The other two, with silicon and copper chloride, came out 0.6 eV too small, and silicon-rich layers were left out of these rules after that was seen. Ten were measured on (001), where the offset depends on the interface's make-up, and all were calculated on (110). Barriers for electrons missed by 0.34 on average, their changes were no better than predicting none, and the gaps weren't scored.", "properties": {"barrier for holes": {"bar": "missed, with values 0.38 eV off on average against a bar of 0.34, though its error in a change is 0.17 where predicting no change has 0.49", "least_change_taken_as_resolved": "0.65 eV"}}, "failed": {"barrier for electrons": "an error in a change of 0.34 eV, against a bar of 0.17 and 0.33 for predicting no change"}}, "limits": "The atoms are at rest and the interfaces abrupt. Each layer is taken as coherent and uniform, whether or not it could be grown so. This method's gaps are mostly too small, by up to about 0.3 eV in cubic III–V compounds, 0.5 in cubic II–VI ones and 0.9 in ZnO, so it can close a narrow gap that is really open. Real interfaces between families mix and dope each other, which is left out. Against the centre of the top levels in cells of 256 atoms, in r²SCAN without spin–orbit coupling, an alloy's valence edge was mostly within 0.04 eV, but up to 0.12 too low in alloys of very unlike anions, whose highest, partly localised level lay up to 0.18 above it. The small cell also mixes the valleys, so the conduction edge can lie 0.3 eV above the cell's lowest level, and is then uncertain by about 0.1.", "definition": "A barrier is the step in energy that a carrier meets in passing from the first layer into the second, as the mean of the superlattice's two interfaces. For electrons it is the second layer's conduction edge less the first's, and for holes the first layer's valence edge less the second's.", "barriers_eV": {"HSE06": {"electrons": -0.026, "holes": -1.607}, "HSE06 with spin–orbit coupling": {"electrons": -0.026, "holes": -1.621}}, "alignment_as_calculated": "of type I, with both carriers in the second layer, though its smaller barrier is near enough to zero for the method's error to change the type", "first_layer": {"material": "ZnS0.1875Se0.8125", "cell": "one special quasirandom structure of 32 atoms", "unstrained_a_by_Vegards_law_A": 5.595, "mean_strain_in_plane_percent": 1.0, "strain_along_growth_axis_percent": -0.71, "mean_tensile_stress_in_plane_GPa": 1.3, "mean_bond_lengths_A": {"Zn–S": 2.358, "Zn–Se": 2.451}, "band_gap_eV": {"HSE06": 2.44, "HSE06 with spin–orbit coupling": 2.358}, "HSE06_valleys_above_conduction_edge_eV": {"Γ": [0.0], "L": [1.18, 1.18, 1.32, 1.32], "X": [1.37, 1.38, 1.38], "Δ": [1.49, 1.51, 1.49]}, "splitting_of_top_two_valence_bands_from_its_parents_under_this_strain_eV": 0.073, "small_cells_own_highest_level_above_the_valence_edge_eV": 0.006, "structure_before_relaxing": {"cell_A": [[7.992, 0.0, 0.0], [0.0, 11.302, 0.0], [0.0, 0.0, 7.865]], "symbols": ["Zn", "S", "Zn", "S", "Zn", "Se", "Zn", "Se", "Zn", "S", "Zn", "Se", "Zn", "Se", "Zn", "Se", "Zn", "Se", "Zn", "Se", "Zn", "Se", "Zn", "Se", "Zn", "Se", "Zn", "Se", "Zn", "Se", "Zn", "Se"], "positions_A": [[0.0, 0.0, 0.983], [0.0, 1.413, 2.95], [1.998, 2.826, 2.95], [1.998, 4.238, 0.983], [0.0, 0.0, 4.916], [0.0, 1.413, 6.882], [1.998, 2.826, 6.882], [1.998, 4.238, 4.916], [0.0, 5.651, 0.983], [0.0, 7.064, 2.95], [1.998, 8.476, 2.95], [1.998, 9.889, 0.983], [0.0, 5.651, 4.916], [0.0, 7.064, 6.882], [1.998, 8.476, 6.882], [1.998, 9.889, 4.916], [3.996, 0.0, 0.983], [3.996, 1.413, 2.95], [5.994, 2.826, 2.95], [5.994, 4.238, 0.983], [3.996, 0.0, 4.916], [3.996, 1.413, 6.882], [5.994, 2.826, 6.882], [5.994, 4.238, 4.916], [3.996, 5.651, 0.983], [3.996, 7.064, 2.95], [5.994, 8.476, 2.95], [5.994, 9.889, 0.983], [3.996, 5.651, 4.916], [3.996, 7.064, 6.882], [5.994, 8.476, 6.882], [5.994, 9.889, 4.916]]}, "structure_after_relaxing": {"cell_A": [[7.992, 0.0, 0.0], [0.0, 11.302, 0.0], [0.0, 0.0, 7.856]], "symbols": ["Zn", "S", "Zn", "S", "Zn", "Se", "Zn", "Se", "Zn", "S", "Zn", "Se", "Zn", "Se", "Zn", "Se", "Zn", "Se", "Zn", "Se", "Zn", "Se", "Zn", "Se", "Zn", "Se", "Zn", "Se", "Zn", "Se", "Zn", "Se"], "positions_A": [[0.003, 0.047, 1.045], [0.014, 1.437, 2.937], [1.934, 2.822, 2.888], [1.973, 4.244, 1.006], [0.011, 0.056, 4.844], [0.014, 1.43, 6.881], [1.983, 2.886, 6.94], [1.977, 4.241, 4.893], [0.06, 5.639, 1.044], [0.009, 7.052, 2.932], [1.933, 8.413, 2.944], [1.978, 9.897, 1.002], [0.005, 5.694, 4.846], [0.006, 7.047, 6.886], [1.983, 8.478, 6.875], [1.978, 9.895, 4.889], [3.996, -0.018, 0.995], [3.985, 1.448, 2.939], [6.061, 2.767, 2.941], [6.011, 4.252, 1.002], [3.986, -0.007, 4.899], [3.983, 1.44, 6.883], [6.009, 2.83, 6.878], [6.016, 4.246, 4.889], [3.928, 5.573, 0.996], [3.988, 7.062, 2.933], [6.06, 8.404, 2.936], [6.016, 9.899, 1.002], [3.993, 5.629, 4.899], [3.987, 7.053, 6.888], [6.006, 8.47, 6.881], [6.014, 9.898, 4.888]]}}, "second_layer": {"material": "Ge", "cell": "four atoms", "unstrained_a_by_Vegards_law_A": 5.65, "mean_strain_in_plane_percent": 0.02, "strain_along_growth_axis_percent": 0.04, "mean_tensile_stress_in_plane_GPa": -0.0, "mean_bond_lengths_A": {"Ge–Ge": 2.447}, "band_gap_eV": {"HSE06": 0.806, "HSE06 with spin–orbit coupling": 0.711}, "HSE06_valleys_above_conduction_edge_eV": {"L": [0.0, 0.0, -0.0, -0.0], "Γ": [0.08], "Δ": [0.24, 0.24, 0.24], "X": [0.44, 0.44, 0.44]}, "r2SCAN_splitting_of_top_two_valence_bands_eV": 0.002, "structure_before_relaxing": {"cell_A": [[3.996, 0.0, 0.0], [0.0, 5.651, 0.0], [0.0, 0.0, 3.995]], "symbols": ["Ge", "Ge", "Ge", "Ge"], "positions_A": [[0.0, 0.0, 0.999], [0.0, 1.413, 2.996], [1.998, 2.826, 2.996], [1.998, 4.238, 0.999]]}, "structure_after_relaxing": {"cell_A": [[3.996, 0.0, 0.0], [0.0, 5.651, 0.0], [0.0, 0.0, 3.997]], "symbols": ["Ge", "Ge", "Ge", "Ge"], "positions_A": [[0.0, 0.0, 0.999], [-0.0, 1.413, 2.998], [1.998, 2.826, 2.998], [1.998, 4.238, 0.999]]}}, "superlattice_before_relaxing": {"cell_A": [[7.992, 0.0, 0.0], [0.0, 11.302, 0.0], [0.0, 0.0, 31.7]], "symbols": ["Zn", "S", "Zn", "S", "Zn", "Se", "Zn", "Se", "Zn", "S", "Zn", "Se", "Zn", "Se", "Zn", "Se", "Zn", "Se", "Zn", "Se", "Zn", "Se", "Zn", "Se", "Zn", "Se", "Zn", "Se", "Zn", "Se", "Zn", "Se", "Zn", "S", "Zn", "S", "Zn", "Se", "Zn", "Se", "Zn", "S", "Zn", "Se", "Zn", "Se", "Zn", "Se", "Zn", "Se", "Zn", "Se", "Zn", "Se", "Zn", "Se", "Zn", "Se", "Zn", "Se", "Zn", "Se", "Zn", "Se", "Ge", "Ge", "Ge", "Ge", "Ge", "Ge", "Ge", "Ge", "Ge", "Ge", "Ge", "Ge", "Ge", "Ge", "Ge", "Ge", "Ge", "Ge", "Ge", "Ge", "Ge", "Ge", "Ge", "Ge", "Ge", "Ge", "Ge", "Ge", "Ge", "Ge", "Ge", "Ge", "Ge", "Ge", "Ge", "Ge", "Ge", "Ge", "Ge", "Ge", "Ge", "Ge", "Ge", "Ge", "Ge", "Ge", "Ge", "Ge", "Ge", "Ge", "Ge", "Ge", "Ge", "Ge", "Ge", "Ge", "Ge", "Ge", "Ge", "Ge", "Ge", "Ge", "Ge", "Ge"], "positions_A": [[0.003, 0.047, 1.045], [0.014, 1.437, 2.937], [1.934, 2.822, 2.888], [1.973, 4.244, 1.006], [0.011, 0.056, 4.844], [0.014, 1.43, 6.881], [1.983, 2.886, 6.94], [1.977, 4.241, 4.893], [0.06, 5.639, 1.044], [0.009, 7.052, 2.932], [1.933, 8.413, 2.944], [1.978, 9.897, 1.002], [0.005, 5.694, 4.846], [0.006, 7.047, 6.886], [1.983, 8.478, 6.875], [1.978, 9.895, 4.889], [3.996, 11.284, 0.995], [3.985, 1.448, 2.939], [6.061, 2.767, 2.941], [6.011, 4.252, 1.002], [3.986, 11.295, 4.899], [3.983, 1.44, 6.883], [6.009, 2.83, 6.878], [6.016, 4.246, 4.889], [3.928, 5.573, 0.996], [3.988, 7.062, 2.933], [6.06, 8.404, 2.936], [6.016, 9.899, 1.002], [3.993, 5.629, 4.899], [3.987, 7.053, 6.888], [6.006, 8.47, 6.881], [6.014, 9.898, 4.888], [0.003, 0.047, 8.901], [0.014, 1.437, 10.793], [1.934, 2.822, 10.744], [1.973, 4.244, 8.862], [0.011, 0.056, 12.7], [0.014, 1.43, 14.737], [1.983, 2.886, 14.797], [1.977, 4.241, 12.75], [0.06, 5.639, 8.901], [0.009, 7.052, 10.789], [1.933, 8.413, 10.801], [1.978, 9.897, 8.859], [0.005, 5.694, 12.703], [0.006, 7.047, 14.743], [1.983, 8.478, 14.731], [1.978, 9.895, 12.745], [3.996, 11.284, 8.852], [3.985, 1.448, 10.796], [6.061, 2.767, 10.797], [6.011, 4.252, 8.859], [3.986, 11.295, 12.755], [3.983, 1.44, 14.74], [6.009, 2.83, 14.734], [6.016, 4.246, 12.745], [3.928, 5.573, 8.853], [3.988, 7.062, 10.789], [6.06, 8.404, 10.792], [6.016, 9.899, 8.859], [3.993, 5.629, 12.755], [3.987, 7.053, 14.745], [6.006, 8.47, 14.737], [6.014, 9.898, 12.744], [0.0, 0.0, 16.712], [0.0, 1.413, 18.71], [1.998, 2.826, 18.71], [1.998, 4.238, 16.712], [0.0, 0.0, 20.709], [0.0, 1.413, 22.707], [1.998, 2.826, 22.707], [1.998, 4.238, 20.709], [0.0, 0.0, 24.706], [0.0, 1.413, 26.704], [1.998, 2.826, 26.704], [1.998, 4.238, 24.706], [0.0, 0.0, 28.703], [0.0, 1.413, 30.701], [1.998, 2.826, 30.701], [1.998, 4.238, 28.703], [0.0, 5.651, 16.712], [0.0, 7.064, 18.71], [1.998, 8.477, 18.71], [1.998, 9.889, 16.712], [0.0, 5.651, 20.709], [0.0, 7.064, 22.707], [1.998, 8.477, 22.707], [1.998, 9.889, 20.709], [0.0, 5.651, 24.706], [0.0, 7.064, 26.704], [1.998, 8.477, 26.704], [1.998, 9.889, 24.706], [0.0, 5.651, 28.703], [0.0, 7.064, 30.701], [1.998, 8.477, 30.701], [1.998, 9.889, 28.703], [3.996, 0.0, 16.712], [3.996, 1.413, 18.71], [5.994, 2.826, 18.71], [5.994, 4.238, 16.712], [3.996, 0.0, 20.709], [3.996, 1.413, 22.707], [5.994, 2.826, 22.707], [5.994, 4.238, 20.709], [3.996, 0.0, 24.706], [3.996, 1.413, 26.704], [5.994, 2.826, 26.704], [5.994, 4.238, 24.706], [3.996, 0.0, 28.703], [3.996, 1.413, 30.701], [5.994, 2.826, 30.701], [5.994, 4.238, 28.703], [3.996, 5.651, 16.712], [3.996, 7.064, 18.71], [5.994, 8.477, 18.71], [5.994, 9.889, 16.712], [3.996, 5.651, 20.709], [3.996, 7.064, 22.707], [5.994, 8.477, 22.707], [5.994, 9.889, 20.709], [3.996, 5.651, 24.706], [3.996, 7.064, 26.704], [5.994, 8.477, 26.704], [5.994, 9.889, 24.706], [3.996, 5.651, 28.703], [3.996, 7.064, 30.701], [5.994, 8.477, 30.701], [5.994, 9.889, 28.703]]}, "superlattice_after_relaxing": {"cell_A": [[7.992, 0.0, 0.0], [0.0, 11.302, 0.0], [0.0, 0.0, 31.7]], "symbols": ["Zn", "S", "Zn", "S", "Zn", "Se", "Zn", "Se", "Zn", "S", "Zn", "Se", "Zn", "Se", "Zn", "Se", "Zn", "Se", "Zn", "Se", "Zn", "Se", "Zn", "Se", "Zn", "Se", "Zn", "Se", "Zn", "Se", "Zn", "Se", "Zn", "S", "Zn", "S", "Zn", "Se", "Zn", "Se", "Zn", "S", "Zn", "Se", "Zn", "Se", "Zn", "Se", "Zn", "Se", "Zn", "Se", "Zn", "Se", "Zn", "Se", "Zn", "Se", "Zn", "Se", "Zn", "Se", "Zn", "Se", "Ge", "Ge", "Ge", "Ge", "Ge", "Ge", "Ge", "Ge", "Ge", "Ge", "Ge", "Ge", "Ge", "Ge", "Ge", "Ge", "Ge", "Ge", "Ge", "Ge", "Ge", "Ge", "Ge", "Ge", "Ge", "Ge", "Ge", "Ge", "Ge", "Ge", "Ge", "Ge", "Ge", "Ge", "Ge", "Ge", "Ge", "Ge", "Ge", "Ge", "Ge", "Ge", "Ge", "Ge", "Ge", "Ge", "Ge", "Ge", "Ge", "Ge", "Ge", "Ge", "Ge", "Ge", "Ge", "Ge", "Ge", "Ge", "Ge", "Ge", "Ge", "Ge", "Ge", "Ge"], "positions_A": [[0.003, 0.019, 0.981], [0.016, 1.288, 2.972], [1.939, 2.656, 2.882], [1.978, 4.121, 1.003], [0.011, -0.092, 4.863], [0.014, 1.29, 6.885], [1.987, 2.738, 6.913], [1.982, 4.095, 4.872], [0.078, 5.611, 0.97], [0.013, 6.899, 2.965], [1.936, 8.245, 2.941], [1.981, 9.793, 1.013], [0.01, 5.541, 4.864], [0.011, 6.906, 6.887], [1.989, 8.334, 6.852], [1.98, 9.753, 4.868], [4.002, 11.246, 0.922], [3.99, 1.294, 2.964], [6.065, 2.603, 2.933], [6.011, 4.155, 1.011], [3.99, 11.148, 4.915], [3.986, 1.296, 6.888], [6.007, 2.688, 6.858], [6.018, 4.102, 4.868], [3.915, 5.542, 0.916], [3.991, 6.908, 2.957], [6.065, 8.232, 2.94], [6.018, 9.788, 1.022], [3.994, 5.478, 4.914], [3.989, 6.909, 6.891], [6.007, 8.321, 6.857], [6.016, 9.753, 4.87], [0.004, -0.105, 8.891], [0.017, 1.292, 10.778], [1.938, 2.673, 10.696], [1.975, 4.1, 8.826], [0.01, -0.11, 12.671], [0.0, 1.324, 14.694], [1.992, 2.808, 14.785], [1.976, 4.089, 12.685], [0.061, 5.488, 8.888], [0.014, 6.899, 10.777], [1.935, 8.261, 10.767], [1.983, 9.752, 8.834], [0.006, 5.533, 12.687], [-0.001, 6.981, 14.697], [1.992, 8.462, 14.799], [1.976, 9.741, 12.703], [4.003, 11.136, 8.848], [3.988, 1.3, 10.793], [6.064, 2.619, 10.766], [6.011, 4.108, 8.836], [3.994, 11.114, 12.731], [3.997, 1.32, 14.7], [6.001, 2.806, 14.799], [6.022, 4.092, 12.71], [3.926, 5.427, 8.848], [3.99, 6.909, 10.79], [6.065, 8.243, 10.755], [6.019, 9.749, 8.832], [3.997, 5.456, 12.746], [3.997, 6.976, 14.702], [6.0, 8.468, 14.788], [6.022, 9.743, 12.686], [-0.001, 0.03, 16.822], [-0.003, 1.59, 18.716], [1.995, 3.002, 18.736], [2.0, 4.29, 16.664], [-0.003, 0.155, 20.709], [-0.003, 1.569, 22.709], [1.994, 2.982, 22.738], [1.994, 4.393, 20.741], [-0.003, 0.155, 24.706], [-0.006, 1.559, 26.707], [1.995, 2.969, 26.74], [1.993, 4.391, 24.74], [-0.001, 0.168, 28.716], [0.002, 1.473, 30.78], [1.994, 2.888, 30.655], [1.999, 4.415, 28.727], [-0.002, 5.681, 16.821], [-0.002, 7.24, 18.716], [1.995, 8.652, 18.74], [2.0, 9.942, 16.673], [-0.003, 5.805, 20.708], [-0.003, 7.218, 22.708], [1.994, 8.63, 22.731], [1.994, 10.044, 20.74], [-0.004, 5.806, 24.706], [-0.005, 7.218, 26.701], [1.994, 8.63, 26.72], [1.993, 10.044, 24.724], [-0.003, 5.816, 28.699], [0.014, 7.091, 30.776], [1.995, 8.504, 30.594], [1.999, 10.064, 28.709], [3.995, 0.04, 16.828], [3.994, 1.593, 18.722], [5.992, 3.002, 18.74], [5.989, 4.289, 16.671], [3.992, 0.154, 20.71], [3.992, 1.569, 22.708], [5.99, 2.98, 22.732], [5.991, 4.393, 20.741], [3.992, 0.153, 24.701], [3.995, 1.562, 26.695], [5.991, 2.976, 26.721], [5.991, 4.393, 24.726], [3.991, 0.178, 28.703], [3.991, 1.468, 30.776], [5.994, 2.858, 30.602], [5.988, 4.411, 28.707], [3.995, 5.69, 16.826], [3.993, 7.243, 18.722], [5.992, 8.652, 18.738], [5.989, 9.942, 16.669], [3.993, 5.804, 20.709], [3.992, 7.218, 22.707], [5.99, 8.629, 22.734], [5.991, 10.044, 20.741], [3.992, 5.804, 24.702], [3.994, 7.221, 26.69], [5.991, 8.635, 26.729], [5.991, 10.045, 24.728], [3.994, 5.827, 28.687], [3.98, 7.086, 30.772], [5.996, 8.476, 30.618], [5.988, 10.055, 28.732]]}, "run_times": ["r²SCAN+rVV10 relaxation of a strained layer in VASP, 2 runs (4 to 32 atoms): 121 to 2,284 s each on 16 vCPUs (AMD EPYC).", "r²SCAN and HSE06 levels of a strained layer in VASP, 2 runs (4 to 32 atoms): 413 to 1,610 s each on 16 vCPUs (AMD EPYC).", "r²SCAN levels of a strained layer, without and with spin–orbit coupling, in VASP, 2 runs (4 to 32 atoms): 45 to 811 s each on 16 vCPUs (AMD EPYC).", "r²SCAN relaxation of the superlattice in VASP, 2 runs (128 atoms): 4,588 to 6,056 s each on 60 vCPUs (AMD EPYC)."]}